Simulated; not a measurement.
{"formula": "Na2LiGaAs2", "space_group": "Cmce", "property": "orbital make-up of the electronic states", "method": {"name": "r²SCAN, with Löwdin's projections of the states", "program": "our DFT code", "known_error": "In our tests on 61 crystals, our DFT code and VASP agreed within 0.05 eV on a centre and 1 point on a share nine times in ten, but another choice of orbitals often changes a share by 10 to 60% of itself, and typically moves a centre by 0.1 eV, or by 0.3 for an early metal's d and 0.7 for a metal's p."}, "notes": ["Our DFT code projects the states on free atoms' orbitals, made orthogonal by Löwdin's method, and our own script averages over energy, so counts and shares are approximate.", "A shell's centre is the mean energy of the middle 80% of its filled states, over all its element's atoms, and its marks are the means around their 10% and 90% points. Its count includes its share of the bonds, so a formally empty shell has one too.", "Energies are from the valence-band top, and states are counted down to −17 eV. A shell may have gaps between its marks, so its centre is a mean and needn't be a level. Weight in a distant band can pull a mark far out, and the centre too.", "The shares of the highest filled and the lowest empty state are means over any states that are degenerate with them. Those within 0.3 eV can differ, since a flatter band nearby can outweigh that state.", "The rest of the states lies in shells that aren't named, such as most elements' outer s, or in no orbital, as between the atoms. At the lowest empty state it is so large that the named shells are a poor description. Most metals' empty p shells aren't projected on, so their neighbours' counts and shares take in part of that weight.", "The remaining notes are on the crystal's structure and ground state.", "The gap in r²SCAN is typically 20 to 30% too narrow, by our tests."], "values": {"filled_shells": {"Ga 4s": {"electrons_per_atom": 1.1, "centre_eV": -6.87, "lower_mark_eV": -11.5, "upper_mark_eV": -4.4}, "Ga 4p": {"electrons_per_atom": 2.0, "centre_eV": null, "lower_mark_eV": null, "upper_mark_eV": -1.5}, "As 4s": {"electrons_per_atom": 1.6, "centre_eV": -10.1, "lower_mark_eV": -11.5, "upper_mark_eV": -5.6}, "As 4p": {"electrons_per_atom": 4.3, "centre_eV": -1.97, "lower_mark_eV": -4.7, "upper_mark_eV": -0.6}}, "shares_within_0.3_eV_of_the_valence_band_top_percent": {"As 4p": 95, "Ga 4p": 2, "the rest": 3}, "shares_within_0.3_eV_of_the_conduction_band_bottom_percent": {"As 4p": 28, "Ga 4s": 25, "As 4s": 11, "Ga 4p": 4, "the rest": 32}, "shares_of_the_highest_filled_state_percent": {"As 4p": 98, "the rest": 2}, "shares_of_the_lowest_empty_state_percent": {"As 4s": 33, "As 4p": 13, "Ga 4s": 11, "Ga 4p": 3, "the rest": 40}}, "structure": {"cell": {"a": 12.007, "b": 13.967, "c": 5.879}, "sites": [["Na", "8e", 0.25, 0.1774, 0.25], ["Na", "8f", 0, 0.1758, 0.7204], ["Li", "8d", 0.3805, 0, 0], ["Ga", "8d", 0.1317, 0, 0], ["As", "8e", 0.25, 0.3931, 0.25], ["As", "8f", 0, 0.1065, 0.2176]], "relaxed_in": "r²SCAN", "starting_structure": "a measured one from the Crystallography Open Database"}, "ground_state": {"method": "r²SCAN", "program": "our DFT code", "energy_above_hull_meV_per_atom": 0, "magnetic_order": "none"}, "notes_on_the_results": {"notes": ["Part of Ga 4p lies far down, among the s bands, which pull its lower mark down to −10.4 eV, and can pull its centre too, which comes out at −4.61 eV, so neither is given as a value."]}, "run_times": {"this_property": ["Our DFT code, r²SCAN single point with density of states (24 atoms, 45 k-points, 360-point k-mesh for the density of states): 41 s on 16 vCPUs (AMD EPYC)."]}}